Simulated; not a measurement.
{"property": "adsorption energy", "adsorbate": "tmeda", "adsorbate_name": "tetramethylethylenediamine", "adsorbate_formula": "C6H16N2", "surface": "α-cristobalite SiO₂(101) with 4.9 single silanols per nm²", "series": ["Adsorption of tmeda on the metals, nitrides and oxides that meet in selective deposition, changing the surface"], "definition": "The energy of the slab with one adsorbate, less those of the relaxed clean slab and the free adsorbate, so that a negative one means binding. It has no zero-point, thermal or spin–orbit term.", "method": "Plane-wave PAW DFT, with a dipole correction and Gaussian smearing of 0.01 eV, extrapolated to none. r²SCAN+rVV10 relaxed the slabs at a cutoff of 570 eV with the Γ point. rev-vdW-DF2, RPBE-D3, HSE06-D3 and ωB97M-V are self-consistent single points on those structures, at 510 eV (570 for ωB97M-V). D3 is the dftd3 library's, with zero damping for RPBE and Becke–Johnson damping for HSE06. The free adsorbate is in a box, at Γ, relaxed from a conformer that the learned potential OrbMol chose. The DFT code's cutoffs are the middle of a smooth edge, and its single points have its search for lower electronic states. The slab's runs have no spin, and that with the adsorbate was tested for a magnetic state.", "slab": "The slab was cut from the bulk crystal, with two sheets of tetrahedra. Its lowest layers are held at the bulk's places, and their cut bonds are capped with H. Its top was annealed with the learned potential PET-MAD-S 1.6, and r²SCAN+rVV10 then chose among several forms. Its cell has 64 O, 32 Si and 16 H, and one adsorbate on one side, which is 0.61 per nm².", "search": "The learned potential PET-MAD with D3 and another learned potential proposed poses from 240 starts and 48 further moves. DFT took a few steps in 10 trials, and went on to relax 4. The search was for the whole molecule, and didn't look for its reactions, whose products may lie much lower. Starts were put in contact, so a barrier may lie between the gas and a structure here.", "known_errors": "Against 14 measured energies of small molecules on hydroxylated silica, r²SCAN+rVV10 failed our check. It missed them by 0.51 eV on average (95% of their mean), mostly binding too strongly, and changes between like cases by 0.30 eV (326%). The other methods' errors in the energies were 83% in rev-vdW-DF2, 78% in RPBE-D3, 101% in HSE06-D3 and 93% in ωB97M-V. All but one of those cases set a powder against the best site of a small patch of glass, which has deep hollows and strained Si. They leave out additions across a Si–O bond, by a rule made after the first results. On quartz, the one crystal, r²SCAN+rVV10's error was 5%. In 76 adsorptions of molecules on silicon and, less often, its oxide and nitride, mostly weak ones, the mean differences from our values corrected to CCSD(T) were 8% (0.05 eV) for r²SCAN+rVV10, 10% for rev-vdW-DF2, 12% for ωB97M-V, 15% for RPBE-D3 and 17% for HSE06-D3. In 70 random cases, two searches that were at least as thorough as this one differed by over 0.05 eV in five (by up to 1.2 eV, or about 50%), and in a sixth only one of them found a minimum with the molecule whole. So a lower structure is missed in a few per cent or more. In 25 cases, 1.3 to 2 times the area moved the energy by 0.02 eV on average (1%), and 0.19 at most. In 27 cases on nine crystalline faces, a slab half as thick again moved it by 0.01 eV on average (1%) and 0.08 at most, but on rutile TiO₂(110) the thickness moved it by up to 0.3 eV (12%).", "adsorption_energy_eV": {"r²SCAN+rVV10": -1.41, "rev-vdW-DF2": -1.37, "RPBE-D3": -1.34, "HSE06-D3": -1.42, "ωB97M-V": -1.3}, "agreement": "The 5 functionals agree on the sign. They span 0.12 eV, or 9% of r²SCAN+rVV10's value.", "log10_of_the_desorption_rate_per_s": {"about": "Only an estimate, which takes the binding energy for the barrier. Its prefactor of 1e16 per second is assumed, and could be off by two or three powers of ten. Each 0.1 eV of error in the energy is about another, and r²SCAN+rVV10 mostly binds too strongly, so the true rate is probably higher, and may lie outside the range. A reaction may come first.", "150 °C": {"r²SCAN+rVV10": -1, "range_over_the_functionals": [-1, 1]}, "300 °C": {"r²SCAN+rVV10": 4, "range_over_the_functionals": [4, 5]}}, "in_r²SCAN+rVV10": {"geometry": {"about": "A bond here is a distance within 0.4 Å of the sum of two covalent radii, or 0.3 Å with H.", "binding": "No atom of it is within bonding distance of the surface. It accepts 2 hydrogen bonds.", "hydrogen_bonds_ang": [{"surface O–H···N": 1.58}, {"surface O–H···N": 1.61}], "height_of_its_lowest_C_over_the_outermost_O_ang": 1.67, "its_most_changed_bonds_free_and_adsorbed_ang": {"C–N": [[1.451, 1.464], [1.451, 1.464], [1.457, 1.467], [1.452, 1.462]]}, "largest_move_in_the_slab_but_for_H_ang": {"O": 0.35}, "shortest_distance_to_its_periodic_images_ang": 6.41}, "parts_of_the_energy_eV": {"straining_the_slab": 0.42, "straining_the_adsorbate": 0.04, "between_its_periodic_images_without_the_slab": 0.0, "joining_the_two_in_those_shapes": -1.87}, "rVV10's_term_within_the_whole_eV": -0.35, "bader_charges_e": {"net_on_the_adsorbate's_atoms": 0.2, "at_its_closest_bonds_before_and_after": {"surface H (which had bonds to 1 O)": [0.62, 0.62], "adsorbate N (which had bonds to 3 C)": [-1.03, -1.05]}}, "dipole_of_the_free_adsorbate_debye": 0.77, "shift_of_the_vacuum_level_on_adsorption_eV": -1.09, "structure": {"about": "In Å, from the slab's nearest atom, with z along the outward normal.", "cell_ang": [[12.857, 0.0, 0.0], [-2.052, 12.692, 0.0], [0.0, 0.0, 32.0]], "adsorbate": ["C 3.07 3.05 1.46", "N 2.98 1.61 1.72", "C 3.86 1.21 2.81", "C 1.59 1.22 1.97", "C 1.41 -0.30 1.96", "N 0.11 -0.69 1.41", "C -1.00 -0.23 2.24", "C 0.05 -2.14 1.22", "H 4.11 3.30 1.21", "H 2.43 3.32 0.62", "H 2.77 3.64 2.34", "H 3.84 0.13 2.93", "H 4.88 1.50 2.56", "H 3.58 1.68 3.76", "H 0.99 1.65 1.16", "H 1.23 1.67 2.91", "H 2.17 -0.73 1.31", "H 1.54 -0.72 2.97", "H -1.94 -0.53 1.77", "H -0.96 -0.66 3.25", "H -0.99 0.86 2.31", "H 0.88 -2.46 0.59", "H -0.89 -2.41 0.73", "H 0.11 -2.68 2.18"], "nearest_atoms_of_the_slab": ["H 0.00 0.00 0.00", "H 3.41 0.86 0.36", "H -0.16 2.58 -0.60", "O -0.04 0.51 -0.90", "O 3.64 0.38 -0.51", "H 3.74 -1.87 -0.67", "O -0.26 3.55 -0.51", "O 0.73 -1.71 -2.24", "O -0.40 -4.08 -1.78", "O 2.43 2.08 -2.21", "O 3.81 -2.83 -0.76", "O 5.01 2.28 -1.80", "O 1.26 5.40 -1.78", "Si 0.62 -3.25 -2.73", "Si 3.78 1.22 -1.87", "Si 0.02 4.37 -1.90", "O 2.09 -3.88 -2.58", "Si -0.10 -0.32 -2.29", "O -1.96 -5.81 -0.44", "Si -1.66 -5.09 -1.87", "O -1.61 -0.76 -2.68"]}}, "orbital_levels_from_the_vacuum_eV": {"about": "A thin slab's edges differ from a thick crystal's, and may be those of either face. An empty level within 1.2 eV of the vacuum is left out.", "r²SCAN+rVV10": {"clean_slab_over_the_whole_zone": {"highest_filled": -8.31, "lowest_empty": -1.59}, "free_adsorbate": {"highest_filled": -5.05}, "with_the_adsorbate_on_the_mesh": {"highest_filled": -5.98, "shares_of_those_on_the_adsorbate": [0.79]}}, "HSE06": {"clean_slab_over_the_whole_zone": {"highest_filled": -9.17, "lowest_empty": -1.4}, "free_adsorbate": {"highest_filled": -5.76}, "with_the_adsorbate_on_the_mesh": {"highest_filled": -6.68, "shares_of_those_on_the_adsorbate": [0.8]}}}, "runs_below": "They are those on the slab with its adsorbate, and any that ran out of memory. The references' had like inputs, and are left out with their warnings. The first steps were stopped after six on purpose, which the DFT code can call a failure.", "run_times": ["run in the DFT code that needed more memory, 3 runs: 49 to 126 s each on 8 vCPUs (AMD EPYC).", "relaxations with a learned potential, and not DFT (136 atoms): 36 s on one shared H100.", "search for poses with the learned potential PET-MAD-S 1.6.0 and D3 (136 atoms): 1,115 s on 16 vCPUs (Intel Xeon).", "r²SCAN+rVV10 first steps from several poses in the DFT code, 3 runs (136 atoms): 255 to 580 s each on 8 vCPUs (AMD EPYC).", "r²SCAN+rVV10 relaxation, 4 runs (136 atoms): 37 to 317 s each on 8 vCPUs (AMD EPYC).", "r²SCAN+rVV10 single point, 2 runs (136 atoms): 83 to 151 s each on 16 vCPUs (AMD EPYC).", "rev-vdW-DF2 and RPBE single points (136 atoms): 58 s on 8 vCPUs (AMD EPYC).", "HSE06 single point (136 atoms): 14 s on one H200.", "ωB97M-V single point (136 atoms): 24 s on one H200."]}